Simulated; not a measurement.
{"formula": "Nb2SnC", "space_group": "C2/m", "property": "orbital make-up of the electronic states", "method": {"name": "r²SCAN, with Löwdin's projections of the states", "program": "our DFT code", "known_error": "In our tests on 61 crystals, our DFT code and VASP agreed within 0.05 eV on a centre and 1 point on a share nine times in ten, but another choice of orbitals often changes a share by 10 to 60% of itself, and typically moves a centre by 0.1 eV, or by 0.3 for an early metal's d and 0.7 for a metal's p."}, "notes": ["Our DFT code projects the states on free atoms' orbitals, made orthogonal by Löwdin's method, and our own script averages over energy, so counts and shares are approximate.", "A shell's centre is the mean energy of the middle 80% of its filled states, over all its element's atoms, and its marks are the means around their 10% and 90% points. Its count includes its share of the bonds, so a formally empty shell has one too.", "Energies are from the Fermi level, and states are counted down to −17 eV. A shell may have gaps between its marks, so its centre is a mean and needn't be a level. Weight in a distant band can pull a mark far out, and the centre too.", "Densities of states are of both spins, and are converged to about 5%, except beside narrow peaks and in dips. Those at the Fermi level are averaged over about 0.1 eV, so beside a steep edge they take in its tail.", "The rest of the states lies in shells that aren't named, such as most elements' outer s, or in no orbital, as between the atoms. Most metals' empty p shells aren't projected on, so their neighbours' counts and shares take in part of that weight.", "These states are calculated without spin–orbit coupling, which would split Sn 5p."], "caution": "The crystal's structure or ground state is in some doubt; see the notes after the results.", "values": {"filled_shells": {"Nb 4d": {"electrons_per_atom": 4.1, "centre_eV": -3.16, "lower_mark_eV": null, "upper_mark_eV": -0.5}, "Sn 5s": {"electrons_per_atom": 1.4, "centre_eV": -7.75, "lower_mark_eV": -10.5, "upper_mark_eV": -3.2}, "Sn 5p": {"electrons_per_atom": 2.6, "centre_eV": -3.6, "lower_mark_eV": null, "upper_mark_eV": -1.2}, "C 2p": {"electrons_per_atom": 3.2, "centre_eV": -4.75, "lower_mark_eV": -5.9, "upper_mark_eV": -3.3}}, "states_at_the_fermi_level_per_eV_per_atom": 0.48, "mean_states_per_eV_per_atom_in_ranges_from_the_fermi_level": {"−1.5 to 0 eV": 0.47, "−0.3 to 0 eV": 0.47, "0 to 0.3 eV": 0.56, "0 to 1.5 eV": 0.58}, "shares_at_the_fermi_level_percent": {"Nb 4d": 76, "Sn 5p": 13, "C 2p": 4, "Sn 5s": 3, "the rest": 5}, "states_at_the_fermi_level_per_eV_per_atom_of_its_element": {"Nb 4d": 0.73, "Sn 5s": 0.05, "Sn 5p": 0.25, "C 2p": 0.082}}, "structure": {"cell": {"a": 5.63, "b": 3.182, "c": 7.622, "beta": 109.22}, "sites": [["Nb", "4i", 0.2406, 0, 0.6617], ["Sn", "2a", 0, 0, 0], ["C", "2d", 0, 0.5, 0.5]], "relaxed_in": "r²SCAN", "starting_structure": "a calculated one from the Alexandria database"}, "ground_state": {"method": "r²SCAN", "program": "our DFT code", "energy_above_hull_meV_per_atom": 53, "magnetic_order": "none"}, "notes_on_the_results": {"notes": ["Part of Nb 4d lies far down, among the s bands, which pull its lower mark down to −7.8 eV, so that isn't given as a value.", "Part of Sn 5p lies far down, among the s bands, which pull its lower mark down to −8.0 eV, so that isn't given as a value.", "Within 1.5 eV of the Fermi level the density of states, per eV and atom and averaged over about 0.1 eV, is highest (0.77) at +0.80 eV. Within 1.5 eV of the Fermi level it is lowest (0.28) at the lower end of that range.", "The remaining notes are on the crystal's structure and ground state.", "The crystal lies 53 meV per atom above another structure of this formula, one from the Materials Project in space group P6_3/mmc."]}, "run_times": {"this_property": ["Our DFT code, r²SCAN single point with density of states (4 atoms, 13×13×13 k-mesh, 24×24×24 k-mesh for the density of states): 76 s on 16 vCPUs (Intel Xeon)."]}}